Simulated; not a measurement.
{"material": "Hf₃Rh₅ on GaAs(001)", "family": "metallic compounds on III–V and II–VI semiconductors", "design": {"semiconductor": "GaAs", "face": "(001)", "contact": "Hf3Rh5"}, "name": "Hf₃Rh₅ on GaAs(001)", "semiconductor": "GaAs", "semiconductor_face": "(001)", "contact": "Hf3Rh5", "contact_structure": "relaxed from COD 1523697", "contact_space_group": "Pbam", "spin": "none, so any magnetic order is left out", "terminating_element": null, "segregated_element": null, "method": "Periodic cells of alternating semiconductor and contact, each with two interfaces and its own orientation of the contact, which takes the strain. The learned potential PET-MAD chose each cell's endings and arrangement. Our DFT code then relaxed all but the semiconductor's middle in r²SCAN (PAW, 480 eV). A barrier joins r²SCAN's Fermi level to the bulk's HSE06 band edges through the electrostatic potential in that middle, with spin–orbit coupling in the valence edge. It and the interface energy are means of the cell's two interfaces. The interface energy is against the bulk semiconductor and the strained contact, whose strain energy is the learned potential's, at the chemical potentials given, which are in the middle of any range that is left free, and against the pure element for any added atoms. That with no reservoir has each cell at the potentials that favour it least, of those that the two crystals allow. A relaxation has settled once its forces are under 0.12 eV/Å and the next step promises under 0.03 eV, or once they are under 0.35 eV/Å and two steps have gained under 0.03 eV.", "check_against_measurements": {"summary": "This method failed its comparison with measurements on such contacts. Against 47 published barriers of cleanly laid contacts on III–V crystals, nearly all pure metals and two on an antimony-covered face, it was 0.30 eV off (root mean square), and 0.19 eV too low on average. The difference between two contacts on one crystal was 0.22 eV off, which is worse than the 0.17 eV of predicting none, though the difference between two semiconductors under one metal did beat that. These compounds, the ordered alloys and interface energies are unchecked. So these values are this method's, and aren't known to be a real contact's.", "properties": {}}, "notes": ["arsenic's chemical potential is against its layers as r²SCAN relaxed them, which lie much further apart than in grey arsenic", "every interface is clean and at 0 K; the search lets the outer 3 to 4 Å of each crystal mix, which for a reactive metal can take up most or all of the contact, as that may be only 11 Å thick", "the search is short and can miss the lowest arrangement, and the barriers have no image lowering or band bending", "the k-mesh is shifted to leave out the zone's centre, so states at a band's very edge aren't sampled; a negative barrier means that the Fermi level lies in the band, and its size is rough", "VASP supplied the band edges' small steps from the k-mesh to the true extrema, and the spin–orbit shift"], "caution": "Some of these results are doubtful; see the notes after them.", "electron_barrier_eV": 0.56, "hole_barrier_eV": 0.66, "hse06_band_gap_eV": 1.23, "interface_energy_J_per_m2": 0.88, "interface_energy_with_no_reservoir_J_per_m2": 1.17, "values_are": "means over the cells", "cells_without_a_result": 0, "barrier_standard_error_eV": 0.08, "barrier_standard_error_is": "from the 0.14 eV by which such a contact's cells usually scatter", "chemical_potentials_against_the_elements_eV": {"Ga": -0.45, "As": -0.45, "Hf": -1.26, "Rh": -0.76}, "cells": [{"contact_face": "(010)", "contact_strains_percent": [1.7, -0.3], "area_angstrom2": 96.5, "formula": "As53Ga48Hf36Rh60", "electron_barrier_eV": 0.54, "hole_barrier_eV": 0.68, "interface_energy_J_per_m2": 1.0, "rough_electron_barriers_at_the_semiconductors_upper_and_lower_faces_from_the_field_in_its_middle_eV": [0.46, 0.63], "k_mesh": [6, 2, 1], "largest_force_eV_per_angstrom": 0.101, "relaxation_settled": true, "thickest_mixed_layer_angstrom": 0.5, "contact_atoms": 96, "contact_atoms_over_3.6_angstrom_from_the_semiconductors": 64, "structure_from_the_learned_potential": {"lattice_angstrom": [[4.01, 4.01, 0.0], [-12.029, 12.029, 0.0], [-5.198, 1.194, 40.046]], "species": ["Rh", "Rh", "Rh", "Rh", "Rh", "Rh", "Rh", "Rh", "Hf", "Hf", "Hf", "Hf", "Rh", "Rh", "Rh", "Rh", "Hf", "Hf", "Rh", "Rh", "Rh", "Rh", "As", "As", "Hf", "As", "As", "As", "Ga", "Ga", "Ga", "Ga", "Ga", "Ga", "As", "As", "As", "As", "As", "As", "Ga", "Ga", "Ga", "Ga", "Ga", "Ga", "As", "As", "As", "As", "As", "As", "Ga", "Ga", "Ga", "Ga", "Ga", "Ga", "As", "As", "As", "As", "As", "As", "Ga", "Ga", "Ga", "Ga", "Ga", "Ga", "As", "As", "As", "As", "As", "As", "Ga", "Ga", "Ga", "Ga", "Ga", "Ga", "As", "As", "As", "As", "As", "As", "Ga", "Ga", "Ga", "Ga", "Ga", "Ga", "As", "As", "As", "As", "As", "As", "Ga", "Ga", "Ga", "Ga", "Ga", "Ga", "As", "As", "As", "As", "As", "As", "Ga", "Ga", "Ga", "Ga", "Ga", "As", "Ga", "As", "Hf", "As", "As", "As", "As", "Rh", "Rh", "Rh", "Rh", "Hf", "Hf", "Hf", "Hf", "Rh", "Rh", "Rh", "Rh", "Rh", "Rh", "Rh", "Rh", "Hf", "Hf", "Hf", "Hf", "Rh", "Rh", "Rh", "Rh", "Hf", "Hf", "Hf", "Hf", "Rh", "Rh", "Rh", "Rh", "Rh", "Rh", "Rh", "Rh", "Hf", "Hf", "Hf", "Hf", "Rh", "Rh", "Rh", "Rh", "Rh", "Rh", "Rh", "Rh", "Hf", "Hf", "Hf", "Hf", "Rh", "Rh", "Rh", "Rh", "Hf", "Hf", "Hf", "Hf", "Rh", "Rh", "Rh", "Rh", "Rh", "Rh", "Rh", "Rh", "Hf", "Hf", "Hf", "Hf"], "cartesian_positions_angstrom": [[-8.1, 10.176, -15.119], [-2.24, 4.01, -15.022], [0.776, 1.104, -15.059], [2.945, 3.178, -15.054], [-5.138, 7.132, -14.922], [-6.101, 12.195, -14.987], [-3.068, 9.248, -14.938], [-0.205, 6.009, -14.921], [-7.696, 7.813, -13.824], [2.183, 5.593, -13.837], [-10.434, 10.596, -13.788], [-0.614, 8.386, -13.661], [-5.935, 9.893, -13.38], [-2.348, 6.086, -13.298], [-0.095, 3.688, -13.313], [-8.147, 12.146, -13.204], [2.02, 2.02, -13.009], [-3.949, 8.168, -12.828], [3.845, 4.082, -12.475], [-6.146, 6.176, -12.345], [-5.681, 12.531, -12.092], [0.011, 6.105, -12.094], [-7.894, 10.143, -11.838], [-4.406, 10.504, -11.395], [-2.2, 3.85, -11.388], [-7.955, 13.877, -11.314], [-3.848, 5.948, -11.259], [0.003, 2.217, -11.2], [1.766, 4.807, -10.951], [-1.323, 6.293, -10.033], [-6.057, 6.05, -9.888], [-5.953, 13.792, -9.885], [-6.272, 10.061, -9.84], [-9.978, 13.894, -9.765], [-1.968, 4.085, -8.682], [2.016, 3.986, -8.59], [-9.987, 11.837, -8.516], [-6.06, 8.032, -8.492], [-1.97, 8.079, -8.506], [-6.063, 11.956, -8.331], [-0.032, 4.018, -7.194], [-3.911, 4.089, -7.156], [4.006, 4.013, -7.136], [-4.005, 7.996, -7.1], [-8.014, 7.975, -7.016], [-8.071, 12.013, -6.987], [-8.025, 9.993, -5.634], [-8.041, 14.057, -5.668], [-4.003, 6.022, -5.665], [-4.003, 9.983, -5.656], [0.007, 2.021, -5.715], [0.018, 6.036, -5.736], [-6.015, 6.015, -4.253], [-6.015, 10.024, -4.253], [-2.005, 2.005, -4.253], [-2.005, 6.015, -4.253], [-10.024, 10.024, -4.253], [-10.024, 14.034, -4.253], [-6.015, 8.019, -2.835], [-6.015, 12.029, -2.835], [-2.005, 4.01, -2.835], [-2.005, 8.019, -2.835], [-10.024, 12.029, -2.835], [2.005, 4.01, -2.835], [-4.01, 4.01, -1.418], [-4.01, 8.019, -1.418], [0.0, 0.0, -1.418], [0.0, 4.01, -1.418], [-8.019, 8.019, -1.418], [-8.019, 12.029, -1.418], [-4.01, 6.015, 0.0], [-4.01, 10.024, 0.0], [0.0, 2.005, 0.0], [0.0, 6.015, 0.0], [-8.019, 10.024, 0.0], [-8.019, 14.034, 0.0], [-2.005, 2.005, 1.418], [-2.005, 6.015, 1.418], [-10.024, 10.024, 1.418], [2.005, 2.005, 1.418], [-6.015, 6.015, 1.418], [-6.015, 10.024, 1.418], [-2.005, 4.01, 2.835], [-2.005, 8.019, 2.835], [-10.024, 12.029, 2.835], [2.005, 4.01, 2.835], [-6.015, 8.019, 2.835], [-6.015, 12.029, 2.835], [0.0, 0.0, 4.253], [0.0, 4.01, 4.253], [-8.019, 8.019, 4.253], [-8.019, 12.029, 4.253], [-4.01, 4.01, 4.253], [-4.01, 8.019, 4.253], [-0.031, 2.022, 5.688], [0.005, 6.004, 5.673], [-8.03, 10.024, 5.689], [-8.053, 14.026, 5.666], [-3.976, 6.015, 5.672], [-3.998, 10.023, 5.696], [1.979, 2.084, 7.083], [-6.062, 13.923, 7.071], [-5.964, 6.07, 7.086], [-1.982, 5.942, 7.1], [-2.035, 2.036, 7.116], [-6.019, 10.066, 7.12], [-10.222, 12.013, 8.344], [-1.788, 8.002, 8.391], [-6.009, 8.072, 8.548], [1.913, 4.096, 8.598], [-5.861, 11.993, 8.62], [-1.944, 3.961, 8.652], [-8.177, 11.904, 9.5], [-3.805, 8.129, 9.605], [-0.051, 0.224, 9.938], [0.028, 7.953, 10.021], [0.001, 3.958, 10.192], [-8.02, 14.022, 10.858], [-6.34, 7.762, 11.008], [-4.262, 6.194, 11.044], [-6.224, 12.204, 11.402], [-3.844, 9.669, 11.621], [-8.335, 10.362, 11.676], [-0.545, 6.064, 11.792], [0.876, 1.625, 11.837], [-6.067, 9.772, 12.62], [0.165, 3.784, 12.664], [-8.997, 12.741, 12.736], [-2.671, 6.636, 12.828], [2.157, 5.765, 13.183], [-6.959, 14.844, 13.223], [-0.857, 8.754, 13.219], [-3.828, 11.83, 13.347], [-3.376, 9.263, 14.055], [-6.357, 12.357, 14.127], [2.603, 3.298, 14.228], [-0.268, 6.288, 14.247], [0.598, 1.294, 14.293], [-2.282, 4.247, 14.275], [-8.396, 10.374, 14.324], [-5.324, 7.268, 14.338], [-5.851, 9.838, 15.371], [-8.853, 12.877, 15.404], [0.188, 3.807, 15.424], [-2.814, 6.8, 15.406], [2.125, 5.7, 15.773], [-6.954, 14.76, 15.827], [-0.944, 8.71, 15.803], [-3.978, 11.73, 15.875], [-8.718, 9.974, 17.008], [0.334, 0.955, 17.053], [-2.706, 3.932, 16.939], [-5.702, 6.961, 16.969], [-6.729, 11.962, 16.974], [2.338, 2.973, 17.013], [-0.677, 5.956, 17.008], [-3.716, 8.962, 16.932], [-6.484, 9.186, 18.126], [-9.472, 12.194, 18.154], [-0.49, 3.183, 18.128], [-3.477, 6.166, 18.117], [-4.608, 11.064, 18.566], [-7.592, 14.059, 18.582], [1.408, 5.053, 18.573], [-1.616, 8.07, 18.55], [-9.114, 9.552, 19.618], [-0.126, 0.498, 19.614], [-3.142, 3.527, 19.564], [-6.136, 6.541, 19.59], [-7.103, 11.552, 19.797], [1.874, 2.502, 19.761], [-1.139, 5.524, 19.77], [-4.132, 8.55, 19.751], [-6.607, 9.058, 20.824], [-9.589, 12.066, 20.831], [-0.595, 3.048, 20.811], [-3.635, 6.064, 20.796], [-4.482, 11.205, 21.251], [-7.436, 14.174, 21.254], [1.527, 5.206, 21.24], [-1.496, 8.188, 21.229], [-6.692, 11.938, 22.423], [2.364, 2.998, 22.322], [-0.715, 5.953, 22.341], [-3.725, 8.973, 22.379], [-8.696, 9.941, 22.412], [0.343, 0.984, 22.372], [-2.714, 3.945, 22.343], [-5.74, 6.962, 22.376], [-5.95, 9.693, 23.638], [-8.922, 12.792, 23.527], [0.128, 3.739, 23.555], [-2.992, 6.708, 23.514], [-7.863, 7.814, 24.076], [-10.775, 10.848, 23.982], [-1.823, 1.866, 24.043], [-4.864, 4.789, 23.979]]}, "structure_relaxed_in_r2scan": {"lattice_angstrom": [[4.01, 4.01, 0.0], [-12.029, 12.029, 0.0], [-5.197, 1.171, 40.013]], "species": ["Rh", "Rh", "Rh", "Rh", "Rh", "Rh", "Rh", "Rh", "Hf", "Hf", "Hf", "Hf", "Rh", "Rh", "Rh", "Rh", "Hf", "Hf", "Rh", "Rh", "Rh", "Rh", "As", "As", "Hf", "As", "As", "As", "Ga", "Ga", "Ga", "Ga", "Ga", "Ga", "As", "As", "As", "As", "As", "As", "Ga", "Ga", "Ga", "Ga", "Ga", "Ga", "As", "As", "As", "As", "As", "As", "Ga", "Ga", "Ga", "Ga", "Ga", "Ga", "As", "As", "As", "As", "As", "As", "Ga", "Ga", "Ga", "Ga", "Ga", "Ga", "As", "As", "As", "As", "As", "As", "Ga", "Ga", "Ga", "Ga", "Ga", "Ga", "As", "As", "As", "As", "As", "As", "Ga", "Ga", "Ga", "Ga", "Ga", "Ga", "As", "As", "As", "As", "As", "As", "Ga", "Ga", "Ga", "Ga", "Ga", "Ga", "As", "As", "As", "As", "As", "As", "Ga", "Ga", "Ga", "Ga", "Ga", "As", "Ga", "As", "Hf", "As", "As", "As", "As", "Rh", "Rh", "Rh", "Rh", "Hf", "Hf", "Hf", "Hf", "Rh", "Rh", "Rh", "Rh", "Rh", "Rh", "Rh", "Rh", "Hf", "Hf", "Hf", "Hf", "Rh", "Rh", "Rh", "Rh", "Hf", "Hf", "Hf", "Hf", "Rh", "Rh", "Rh", "Rh", "Rh", "Rh", "Rh", "Rh", "Hf", "Hf", "Hf", "Hf", "Rh", "Rh", "Rh", "Rh", "Rh", "Rh", "Rh", "Rh", "Hf", "Hf", "Hf", "Hf", "Rh", "Rh", "Rh", "Rh", "Hf", "Hf", "Hf", "Hf", "Rh", "Rh", "Rh", "Rh", "Rh", "Rh", "Rh", "Rh", "Hf", "Hf", "Hf", "Hf"], "cartesian_positions_angstrom": [[-8.111, 10.166, -15.088], [-2.211, 4.039, -15.016], [0.772, 1.107, -15.072], [2.907, 3.165, -15.017], [-5.136, 7.165, -14.931], [-6.115, 12.194, -14.954], [-3.093, 9.253, -14.916], [-0.185, 6.055, -14.864], [-7.676, 7.797, -13.828], [2.228, 5.64, -13.843], [-10.467, 10.592, -13.815], [-0.588, 8.433, -13.67], [-5.88, 9.875, -13.382], [-2.363, 6.094, -13.257], [-0.034, 3.696, -13.226], [-8.189, 12.17, -13.185], [1.981, 1.972, -12.974], [-3.951, 8.135, -12.814], [3.825, 4.053, -12.48], [-6.158, 6.129, -12.308], [-5.726, 12.587, -12.104], [0.008, 6.177, -12.091], [-7.868, 10.133, -11.863], [-4.41, 10.557, -11.399], [-2.188, 3.848, -11.387], [-7.942, 13.932, -11.275], [-3.861, 5.942, -11.201], [-0.029, 2.151, -11.148], [1.73, 4.756, -11.032], [-1.298, 6.326, -10.014], [-6.074, 6.068, -9.867], [-5.924, 13.755, -9.864], [-6.281, 10.054, -9.854], [-9.964, 13.86, -9.746], [-1.97, 4.13, -8.674], [2.006, 3.984, -8.626], [-9.986, 11.808, -8.508], [-6.052, 8.044, -8.478], [-1.974, 8.096, -8.487], [-6.055, 11.93, -8.301], [-0.019, 4.008, -7.204], [-3.91, 4.094, -7.145], [3.989, 4.007, -7.155], [-4.0, 8.002, -7.092], [-8.009, 7.973, -7.003], [-8.074, 12.014, -6.982], [-8.025, 9.994, -5.624], [-8.043, 14.063, -5.663], [-4.005, 6.026, -5.655], [-4.001, 9.982, -5.64], [0.005, 2.014, -5.715], [0.018, 6.031, -5.731], [-6.015, 6.015, -4.253], [-6.015, 10.024, -4.253], [-2.005, 2.005, -4.253], [-2.005, 6.015, -4.253], [-10.024, 10.024, -4.253], [-10.024, 14.034, -4.253], [-6.015, 8.019, -2.835], [-6.015, 12.029, -2.835], [-2.005, 4.01, -2.835], [-2.005, 8.019, -2.835], [-10.024, 12.029, -2.835], [2.005, 4.01, -2.835], [-4.01, 4.01, -1.418], [-4.01, 8.019, -1.418], [0.0, 0.0, -1.418], [0.0, 4.01, -1.418], [-8.019, 8.019, -1.418], [-8.019, 12.029, -1.418], [-4.01, 6.015, 0.0], [-4.01, 10.024, 0.0], [0.0, 2.005, 0.0], [0.0, 6.015, 0.0], [-8.019, 10.024, 0.0], [-8.019, 14.034, 0.0], [-2.005, 2.005, 1.418], [-2.005, 6.015, 1.418], [-10.024, 10.024, 1.418], [2.005, 2.005, 1.418], [-6.015, 6.015, 1.418], [-6.015, 10.024, 1.418], [-2.005, 4.01, 2.835], [-2.005, 8.019, 2.835], [-10.024, 12.029, 2.835], [2.005, 4.01, 2.835], [-6.015, 8.019, 2.835], [-6.015, 12.029, 2.835], [0.0, 0.0, 4.253], [0.0, 4.01, 4.253], [-8.019, 8.019, 4.253], [-8.019, 12.029, 4.253], [-4.01, 4.01, 4.253], [-4.01, 8.019, 4.253], [-0.026, 2.022, 5.679], [0.005, 6.004, 5.67], [-8.027, 10.023, 5.684], [-8.051, 14.026, 5.657], [-3.98, 6.014, 5.663], [-4.001, 10.022, 5.692], [1.984, 2.087, 7.085], [-6.065, 13.909, 7.073], [-5.962, 6.082, 7.092], [-1.987, 5.941, 7.101], [-2.027, 2.036, 7.113], [-6.018, 10.049, 7.128], [-10.229, 12.01, 8.327], [-1.794, 8.002, 8.381], [-6.022, 8.066, 8.564], [1.928, 4.098, 8.593], [-5.849, 11.986, 8.616], [-1.937, 3.958, 8.643], [-8.17, 11.875, 9.44], [-3.808, 8.134, 9.605], [-0.037, 0.213, 9.949], [0.027, 7.937, 10.011], [0.02, 3.962, 10.184], [-8.085, 13.989, 10.837], [-6.261, 7.696, 11.09], [-4.22, 6.171, 11.012], [-6.333, 12.176, 11.475], [-3.811, 9.644, 11.642], [-8.399, 10.28, 11.655], [-0.587, 6.065, 11.743], [0.883, 1.636, 11.801], [-6.043, 9.767, 12.673], [0.138, 3.782, 12.654], [-9.011, 12.736, 12.761], [-2.678, 6.661, 12.832], [2.158, 5.768, 13.177], [-6.993, 14.879, 13.178], [-0.842, 8.757, 13.209], [-3.869, 11.838, 13.335], [-3.377, 9.284, 14.104], [-6.391, 12.386, 14.114], [2.587, 3.282, 14.194], [-0.288, 6.269, 14.209], [0.602, 1.308, 14.305], [-2.289, 4.248, 14.259], [-8.392, 10.372, 14.342], [-5.299, 7.253, 14.346], [-5.863, 9.827, 15.385], [-8.879, 12.883, 15.422], [0.183, 3.799, 15.434], [-2.821, 6.809, 15.416], [2.096, 5.693, 15.769], [-6.956, 14.756, 15.8], [-0.962, 8.711, 15.792], [-3.97, 11.718, 15.858], [-8.722, 9.98, 16.998], [0.324, 0.962, 17.044], [-2.709, 3.932, 16.919], [-5.688, 6.975, 16.971], [-6.733, 11.956, 16.975], [2.348, 2.976, 17.016], [-0.681, 5.957, 16.978], [-3.701, 8.974, 16.939], [-6.468, 9.207, 18.132], [-9.466, 12.213, 18.157], [-0.474, 3.207, 18.133], [-3.449, 6.186, 18.117], [-4.586, 11.087, 18.555], [-7.576, 14.084, 18.557], [1.422, 5.08, 18.548], [-1.584, 8.088, 18.534], [-9.102, 9.562, 19.602], [-0.111, 0.521, 19.613], [-3.116, 3.555, 19.549], [-6.113, 6.56, 19.596], [-7.102, 11.56, 19.792], [1.899, 2.534, 19.748], [-1.118, 5.547, 19.757], [-4.107, 8.566, 19.736], [-6.582, 9.069, 20.821], [-9.585, 12.098, 20.818], [-0.574, 3.066, 20.802], [-3.614, 6.081, 20.793], [-4.469, 11.215, 21.234], [-7.428, 14.204, 21.222], [1.539, 5.223, 21.2], [-1.477, 8.21, 21.204], [-6.702, 11.946, 22.399], [2.368, 3.014, 22.305], [-0.715, 5.954, 22.311], [-3.717, 8.97, 22.36], [-8.705, 9.937, 22.403], [0.338, 0.992, 22.366], [-2.728, 3.941, 22.344], [-5.739, 6.955, 22.397], [-5.969, 9.693, 23.614], [-8.946, 12.789, 23.512], [0.105, 3.722, 23.525], [-3.002, 6.694, 23.508], [-7.855, 7.79, 24.042], [-10.794, 10.858, 23.942], [-1.822, 1.846, 24.002], [-4.879, 4.791, 23.988]]}}, {"contact_face": "(110)", "contact_strains_percent": [-1.3, -6.0], "area_angstrom2": 96.5, "formula": "As54Ga48Hf33Rh60", "electron_barrier_eV": 0.52, "hole_barrier_eV": 0.7, "interface_energy_J_per_m2": 0.73, "k_mesh": [4, 2, 1], "largest_force_eV_per_angstrom": 0.027, "relaxation_settled": true, "thickest_mixed_layer_angstrom": 1.9, "contact_atoms": 93, "contact_atoms_over_3.6_angstrom_from_the_semiconductors": 55, "structure_from_the_learned_potential": {"lattice_angstrom": [[8.019, 0.0, 0.0], [0.0, 12.029, 0.0], [-4.005, 0.152, 38.999]], "species": ["Rh", "Rh", "Rh", "Rh", "Rh", "Hf", "Hf", "Rh", "Hf", "Hf", "Rh", "Rh", "Rh", "Rh", "Rh", "Rh", "Hf", "Hf", "Rh", "Rh", "Rh", "Rh", "As", "As", "As", "As", "As", "Ga", "As", "Ga", "Hf", "Ga", "Ga", "Ga", "Ga", "As", "As", "As", "As", "As", "As", "Ga", "Ga", "Ga", "Ga", "Ga", "Ga", "As", "As", "As", "As", "As", "As", "Ga", "Ga", "Ga", "Ga", "Ga", "Ga", "As", "As", "As", "As", "As", "As", "Ga", "Ga", "Ga", "Ga", "Ga", "Ga", "As", "As", "As", "As", "As", "As", "Ga", "Ga", "Ga", "Ga", "Ga", "Ga", "As", "As", "As", "As", "As", "As", "Ga", "Ga", "Ga", "Ga", "Ga", "Ga", "As", "As", "As", "As", "As", "As", "Ga", "Ga", "Ga", "Ga", "Ga", "Ga", "As", "As", "As", "As", "As", "As", "Ga", "Ga", "Ga", "Ga", "Ga", "Ga", "As", "As", "As", "As", "As", "As", "Rh", "Rh", "Rh", "Rh", "Hf", "Hf", "Rh", "Rh", "Rh", "Rh", "Hf", "Hf", "Rh", "Rh", "Hf", "Hf", "Rh", "Rh", "Rh", "Rh", "Rh", "Rh", "Hf", "Hf", "Rh", "Rh", "Rh", "Rh", "Hf", "Hf", "Hf", "Hf", "Rh", "Rh", "Rh", "Rh", "Hf", "Hf", "Rh", "Rh", "Rh", "Rh", "Hf", "Hf", "Rh", "Rh", "Rh", "Rh", "Hf", "Hf", "Rh", "Rh", "Rh", "Rh", "Hf", "Hf", "Rh", "Rh", "Rh", "Rh", "Hf", "Hf", "Hf", "Hf", "Rh", "Rh", "Rh", "Rh", "Hf", "Hf"], "cartesian_positions_angstrom": [[6.018, 7.391, -15.182], [2.004, 7.392, -15.182], [4.012, 11.764, -15.227], [8.022, 11.744, -15.21], [4.012, 2.977, -14.435], [1.982, 1.291, -14.433], [6.043, 1.292, -14.433], [8.022, 3.011, -14.402], [2.03, 4.871, -14.257], [5.992, 4.87, -14.257], [4.012, 9.149, -14.176], [8.022, 9.142, -14.155], [4.01, 6.495, -13.461], [0.0, 6.501, -13.428], [1.989, 10.92, -13.279], [6.033, 10.92, -13.28], [2.017, 8.217, -12.593], [6.003, 8.218, -12.593], [4.014, 0.731, -12.574], [8.022, 0.792, -12.354], [1.987, 2.891, -12.301], [6.042, 2.891, -12.299], [0.004, 4.398, -12.181], [4.013, 4.22, -12.156], [4.008, 10.39, -11.892], [8.018, 10.431, -11.873], [4.013, 6.634, -11.035], [5.85, 0.786, -11.025], [8.019, 6.934, -10.999], [2.177, 0.783, -11.028], [8.025, 2.569, -10.31], [1.984, 9.763, -10.018], [6.037, 9.762, -10.017], [6.046, 6.132, -9.626], [1.978, 6.136, -9.628], [6.031, 11.93, -8.705], [1.979, 11.932, -8.706], [1.919, 3.896, -8.695], [6.107, 3.891, -8.696], [6.005, 8.069, -8.226], [2.024, 8.072, -8.225], [4.012, 3.908, -7.268], [4.006, -0.01, -7.244], [-0.004, 12.042, -7.192], [0.003, 4.065, -7.115], [0.004, 8.058, -6.903], [4.014, 8.016, -6.864], [4.01, 1.97, -5.753], [4.011, 5.899, -5.693], [4.01, 10.095, -5.653], [8.02, 2.017, -5.726], [8.02, 6.004, -5.624], [8.019, 10.109, -5.647], [6.015, 10.024, -4.253], [6.015, 2.005, -4.253], [6.015, 6.015, -4.253], [2.005, 10.024, -4.253], [2.005, 2.005, -4.253], [2.005, 6.015, -4.253], [6.015, 0.0, -2.835], [6.015, 4.01, -2.835], [6.015, 8.019, -2.835], [2.005, 12.029, -2.835], [2.005, 4.01, -2.835], [2.005, 8.019, -2.835], [0.0, 8.019, -1.418], [0.0, 0.0, -1.418], [0.0, 4.01, -1.418], [4.01, 8.019, -1.418], [4.01, 0.0, -1.418], [4.01, 4.01, -1.418], [0.0, 10.024, 0.0], [0.0, 2.005, 0.0], [0.0, 6.015, 0.0], [4.01, 10.024, 0.0], [4.01, 2.005, 0.0], [4.01, 6.015, 0.0], [2.005, 6.015, 1.418], [2.005, 10.024, 1.418], [2.005, 2.005, 1.418], [6.015, 6.015, 1.418], [6.015, 10.024, 1.418], [6.015, 2.005, 1.418], [2.005, 8.019, 2.835], [2.005, 12.029, 2.835], [2.005, 4.01, 2.835], [6.015, 8.019, 2.835], [6.015, 12.029, 2.835], [6.015, 4.01, 2.835], [4.01, 4.01, 4.253], [4.01, 8.019, 4.253], [4.01, 0.0, 4.253], [8.019, 4.01, 4.253], [8.019, 8.019, 4.253], [8.019, 0.0, 4.253], [4.01, 6.009, 5.67], [4.009, 10.058, 5.669], [4.006, 1.973, 5.702], [8.019, 6.009, 5.67], [8.019, 10.058, 5.669], [8.016, 1.973, 5.702], [2.005, 6.023, 7.075], [6.014, 6.023, 7.075], [6.014, 10.127, 7.078], [2.004, 10.127, 7.078], [2.0, 1.884, 7.131], [6.01, 1.884, 7.131], [2.009, 8.098, 8.404], [6.019, 8.098, 8.404], [1.998, 3.953, 8.458], [6.008, 3.953, 8.458], [6.007, 11.981, 8.724], [1.997, 11.981, 8.724], [0.004, 8.089, 9.762], [4.013, 8.089, 9.762], [4.001, 4.005, 9.845], [8.011, 4.005, 9.845], [4.001, 11.947, 10.278], [-0.009, 11.947, 10.278], [4.039, 6.104, 11.098], [0.029, 6.104, 11.098], [4.017, 2.724, 11.949], [0.007, 2.724, 11.95], [0.006, 9.141, 12.019], [4.016, 9.141, 12.019], [2.013, 10.53, 12.313], [6.023, 10.53, 12.313], [4.017, 0.476, 12.607], [0.008, 0.476, 12.607], [6.03, 5.199, 12.743], [2.021, 5.199, 12.743], [2.012, 2.548, 13.29], [6.022, 2.548, 13.29], [0.007, 6.914, 13.464], [4.017, 6.915, 13.464], [2.012, 8.565, 14.151], [6.023, 8.565, 14.152], [0.01, 4.274, 14.323], [4.02, 4.274, 14.323], [2.014, 0.083, 14.396], [6.023, 0.083, 14.396], [4.018, 10.378, 14.416], [0.009, 10.38, 14.416], [0.007, 1.652, 15.227], [4.017, 1.653, 15.228], [2.013, 6.074, 15.253], [6.023, 6.074, 15.253], [6.024, 3.32, 15.906], [2.014, 3.32, 15.906], [4.015, 8.065, 16.045], [0.006, 8.065, 16.044], [6.023, 10.003, 16.47], [2.013, 10.003, 16.47], [4.017, 11.532, 16.926], [0.007, 11.532, 16.925], [4.018, 5.545, 16.889], [0.008, 5.545, 16.89], [6.021, 1.033, 17.345], [2.012, 1.033, 17.345], [4.017, 2.998, 17.745], [0.008, 2.998, 17.744], [6.022, 7.754, 17.914], [2.012, 7.754, 17.914], [6.022, 4.995, 18.486], [2.012, 4.995, 18.486], [4.016, 9.42, 18.616], [0.007, 9.419, 18.615], [6.022, 10.988, 19.44], [2.012, 10.988, 19.44], [4.017, 0.752, 19.499], [0.007, 0.752, 19.499], [4.017, 6.784, 19.511], [0.008, 6.783, 19.514], [6.022, 2.554, 19.552], [2.013, 2.554, 19.552], [4.017, 4.135, 20.38], [0.007, 4.136, 20.38], [6.022, 8.56, 20.531], [2.014, 8.56, 20.531], [6.018, 5.811, 21.078], [2.018, 5.811, 21.078], [4.016, 10.547, 21.281], [0.006, 10.546, 21.279], [6.024, 0.472, 21.663], [2.012, 0.472, 21.663], [4.017, 2.003, 22.042], [0.007, 2.008, 22.039], [4.017, 8.019, 22.147], [0.008, 8.019, 22.142], [6.015, 3.536, 22.509], [2.018, 3.536, 22.51], [4.017, 5.497, 22.953], [0.007, 5.49, 22.933], [6.023, 10.236, 23.138], [2.011, 10.236, 23.138]]}, "structure_relaxed_in_r2scan": {"lattice_angstrom": [[8.019, 0.0, 0.0], [0.0, 12.029, 0.0], [-4.005, 0.076, 39.005]], "species": ["Rh", "Rh", "Rh", "Rh", "Rh", "Hf", "Hf", "Rh", "Hf", "Hf", "Rh", "Rh", "Rh", "Rh", "Rh", "Rh", "Hf", "Hf", "Rh", "Rh", "Rh", "Rh", "As", "As", "As", "As", "As", "Ga", "As", "Ga", "Hf", "Ga", "Ga", "Ga", "Ga", "As", "As", "As", "As", "As", "As", "Ga", "Ga", "Ga", "Ga", "Ga", "Ga", "As", "As", "As", "As", "As", "As", "Ga", "Ga", "Ga", "Ga", "Ga", "Ga", "As", "As", "As", "As", "As", "As", "Ga", "Ga", "Ga", "Ga", "Ga", "Ga", "As", "As", "As", "As", "As", "As", "Ga", "Ga", "Ga", "Ga", "Ga", "Ga", "As", "As", "As", "As", "As", "As", "Ga", "Ga", "Ga", "Ga", "Ga", "Ga", "As", "As", "As", "As", "As", "As", "Ga", "Ga", "Ga", "Ga", "Ga", "Ga", "As", "As", "As", "As", "As", "As", "Ga", "Ga", "Ga", "Ga", "Ga", "Ga", "As", "As", "As", "As", "As", "As", "Rh", "Rh", "Rh", "Rh", "Hf", "Hf", "Rh", "Rh", "Rh", "Rh", "Hf", "Hf", "Rh", "Rh", "Hf", "Hf", "Rh", "Rh", "Rh", "Rh", "Rh", "Rh", "Hf", "Hf", "Rh", "Rh", "Rh", "Rh", "Hf", "Hf", "Hf", "Hf", "Rh", "Rh", "Rh", "Rh", "Hf", "Hf", "Rh", "Rh", "Rh", "Rh", "Hf", "Hf", "Rh", "Rh", "Rh", "Rh", "Hf", "Hf", "Rh", "Rh", "Rh", "Rh", "Hf", "Hf", "Rh", "Rh", "Rh", "Rh", "Hf", "Hf", "Hf", "Hf", "Rh", "Rh", "Rh", "Rh", "Hf", "Hf"], "cartesian_positions_angstrom": [[6.019, 7.393, -15.199], [2.001, 7.393, -15.199], [4.01, 11.779, -15.268], [8.02, 11.774, -15.255], [4.01, 3.019, -14.411], [1.99, 1.325, -14.48], [6.03, 1.325, -14.481], [8.02, 3.025, -14.396], [2.016, 4.898, -14.221], [6.005, 4.898, -14.221], [4.01, 9.156, -14.239], [8.02, 9.144, -14.199], [4.01, 6.5, -13.434], [0.001, 6.51, -13.388], [1.992, 10.96, -13.393], [6.028, 10.96, -13.394], [2.022, 8.28, -12.598], [5.999, 8.28, -12.598], [4.011, 0.724, -12.6], [8.019, 0.807, -12.387], [1.98, 2.917, -12.327], [6.04, 2.917, -12.327], [0.0, 4.383, -12.154], [4.01, 4.237, -12.102], [4.01, 10.355, -11.939], [8.02, 10.421, -11.937], [4.011, 6.592, -10.995], [5.857, 0.794, -11.063], [8.02, 6.988, -10.968], [2.163, 0.792, -11.066], [8.022, 2.576, -10.254], [1.958, 9.723, -10.037], [6.061, 9.722, -10.037], [6.078, 6.112, -9.621], [1.942, 6.113, -9.621], [6.038, 11.922, -8.734], [1.98, 11.923, -8.735], [1.91, 3.881, -8.643], [6.11, 3.879, -8.643], [5.998, 8.067, -8.207], [2.022, 8.067, -8.207], [4.01, 3.907, -7.247], [4.009, -0.007, -7.275], [-0.001, 12.043, -7.229], [0.0, 4.054, -7.077], [0.0, 8.068, -6.893], [4.01, 8.019, -6.848], [4.01, 1.96, -5.742], [4.01, 5.894, -5.68], [4.01, 10.112, -5.649], [8.02, 1.996, -5.712], [8.02, 6.011, -5.612], [8.019, 10.126, -5.642], [6.015, 10.024, -4.253], [6.015, 2.005, -4.253], [6.015, 6.015, -4.253], [2.005, 10.024, -4.253], [2.005, 2.005, -4.253], [2.005, 6.015, -4.253], [6.015, 0.0, -2.835], [6.015, 4.01, -2.835], [6.015, 8.019, -2.835], [2.005, 12.029, -2.835], [2.005, 4.01, -2.835], [2.005, 8.019, -2.835], [0.0, 8.019, -1.418], [0.0, 0.0, -1.418], [0.0, 4.01, -1.418], [4.01, 8.019, -1.418], [4.01, 0.0, -1.418], [4.01, 4.01, -1.418], [0.0, 10.024, 0.0], [0.0, 2.005, 0.0], [0.0, 6.015, 0.0], [4.01, 10.024, 0.0], [4.01, 2.005, 0.0], [4.01, 6.015, 0.0], [2.005, 6.015, 1.418], [2.005, 10.024, 1.418], [2.005, 2.005, 1.418], [6.015, 6.015, 1.418], [6.015, 10.024, 1.418], [6.015, 2.005, 1.418], [2.005, 8.019, 2.835], [2.005, 12.029, 2.835], [2.005, 4.01, 2.835], [6.015, 8.019, 2.835], [6.015, 12.029, 2.835], [6.015, 4.01, 2.835], [4.01, 4.01, 4.253], [4.01, 8.019, 4.253], [4.01, 0.0, 4.253], [8.019, 4.01, 4.253], [8.019, 8.019, 4.253], [8.019, 0.0, 4.253], [4.011, 6.01, 5.673], [4.009, 10.059, 5.668], [4.008, 1.975, 5.694], [8.02, 6.01, 5.673], [8.019, 10.059, 5.668], [8.018, 1.975, 5.694], [2.006, 6.01, 7.089], [6.016, 6.01, 7.089], [6.014, 10.155, 7.084], [2.004, 10.155, 7.084], [2.003, 1.879, 7.133], [6.013, 1.879, 7.133], [2.007, 8.113, 8.389], [6.017, 8.113, 8.389], [2.006, 3.941, 8.463], [6.015, 3.941, 8.463], [6.007, 11.994, 8.747], [1.997, 11.994, 8.747], [0.003, 8.084, 9.75], [4.012, 8.085, 9.75], [4.011, 3.983, 9.857], [8.021, 3.982, 9.856], [4.0, 11.904, 10.34], [-0.01, 11.902, 10.341], [4.016, 6.097, 11.053], [0.006, 6.096, 11.053], [4.015, 2.766, 11.983], [0.005, 2.764, 11.982], [0.006, 9.188, 12.013], [4.016, 9.188, 12.014], [2.011, 10.578, 12.272], [6.021, 10.578, 12.272], [4.015, 0.505, 12.66], [0.005, 0.504, 12.66], [6.02, 5.208, 12.708], [2.01, 5.208, 12.708], [2.01, 2.526, 13.333], [6.02, 2.526, 13.333], [0.005, 6.948, 13.425], [4.015, 6.949, 13.424], [2.01, 8.561, 14.105], [6.021, 8.561, 14.105], [0.006, 4.29, 14.284], [4.015, 4.29, 14.283], [2.011, 0.082, 14.429], [6.021, 0.082, 14.429], [4.016, 10.372, 14.37], [0.006, 10.371, 14.37], [0.006, 1.675, 15.242], [4.015, 1.674, 15.242], [2.012, 6.08, 15.24], [6.018, 6.08, 15.24], [6.02, 3.338, 15.915], [2.01, 3.338, 15.915], [4.016, 8.049, 16.016], [0.006, 8.05, 16.016], [6.021, 9.979, 16.44], [2.01, 9.979, 16.44], [4.016, 11.539, 16.912], [0.006, 11.541, 16.912], [4.016, 5.555, 16.873], [0.006, 5.557, 16.868], [6.02, 1.05, 17.336], [2.011, 1.05, 17.336], [4.016, 3.016, 17.737], [0.006, 3.014, 17.739], [6.021, 7.738, 17.904], [2.01, 7.738, 17.904], [6.023, 4.993, 18.474], [2.008, 4.993, 18.474], [4.016, 9.408, 18.587], [0.006, 9.408, 18.586], [6.022, 10.984, 19.4], [2.01, 10.984, 19.4], [4.016, 0.745, 19.483], [0.006, 0.746, 19.484], [4.016, 6.77, 19.497], [0.006, 6.769, 19.497], [6.021, 2.544, 19.572], [2.01, 2.544, 19.572], [4.016, 4.124, 20.379], [0.006, 4.127, 20.384], [6.019, 8.539, 20.518], [2.012, 8.539, 20.518], [6.016, 5.793, 21.085], [2.015, 5.793, 21.085], [4.016, 10.507, 21.234], [0.006, 10.505, 21.237], [6.024, 0.435, 21.642], [2.008, 0.435, 21.642], [4.016, 1.97, 22.034], [0.006, 1.975, 22.041], [4.016, 7.977, 22.14], [0.006, 7.978, 22.131], [6.016, 3.524, 22.509], [2.015, 3.524, 22.509], [4.016, 5.465, 22.966], [0.006, 5.468, 22.949], [6.014, 10.184, 23.079], [2.017, 10.184, 23.079]]}}, {"contact_face": "(010)", "contact_strains_percent": [6.7, -5.1], "area_angstrom2": 96.5, "formula": "As47Ga45Hf28Rh48", "electron_barrier_eV": 0.62, "hole_barrier_eV": 0.61, "interface_energy_J_per_m2": 0.91, "rough_electron_barriers_at_the_semiconductors_upper_and_lower_faces_from_the_field_in_its_middle_eV": [0.49, 0.75], "depth_of_the_deepest_atom_whose_bonding_differs_from_the_bulks_angstrom": 4.1, "k_mesh": [4, 4, 1], "largest_force_eV_per_angstrom": 0.061, "relaxation_settled": true, "thickest_mixed_layer_angstrom": 2.3, "contact_atoms": 76, "contact_atoms_over_3.6_angstrom_from_the_semiconductors": 37, "structure_from_the_learned_potential": {"lattice_angstrom": [[4.01, 8.019, 0.0], [-8.019, 8.019, 0.0], [-2.042, -2.613, 34.029]], "species": ["Hf", "Hf", "Hf", "Hf", "Rh", "Rh", "Rh", "Rh", "Hf", "Rh", "Rh", "Rh", "Hf", "Rh", "Hf", "Hf", "Rh", "Ga", "Rh", "Ga", "Rh", "Rh", "Ga", "As", "As", "As", "As", "As", "Ga", "Ga", "Ga", "Ga", "Ga", "Ga", "As", "As", "As", "As", "As", "As", "Ga", "Ga", "Ga", "Ga", "Ga", "Ga", "As", "As", "As", "As", "As", "As", "Ga", "Ga", "Ga", "Ga", "Ga", "Ga", "As", "As", "As", "As", "As", "As", "Ga", "Ga", "Ga", "Ga", "Ga", "Ga", "As", "As", "As", "As", "As", "As", "Ga", "Ga", "Ga", "Ga", "Ga", "Ga", "As", "As", "As", "As", "As", "As", "Ga", "Ga", "Ga", "Ga", "Ga", "Ga", "As", "As", "As", "As", "As", "As", "Ga", "Ga", "Ga", "Ga", "Ga", "Ga", "As", "Hf", "As", "As", "As", "As", "Rh", "Hf", "Rh", "Rh", "Rh", "Rh", "Hf", "Hf", "As", "Rh", "Rh", "Rh", "Hf", "Hf", "Hf", "Hf", "Rh", "Rh", "Rh", "Rh", "Rh", "Rh", "Rh", "Rh", "Hf", "Hf", "Hf", "Hf", "Rh", "Rh", "Rh", "Rh", "Hf", "Hf", "Hf", "Hf", "Rh", "Rh", "Rh", "Rh", "Rh", "Rh", "Rh", "Rh", "Hf", "Hf", "Hf", "Hf", "Rh", "Rh", "Rh", "Rh", "Rh", "Rh", "Rh", "Rh"], "cartesian_positions_angstrom": [[-0.248, 10.929, -12.257], [-2.343, 6.988, -12.272], [-5.289, 12.986, -12.218], [-7.254, 9.12, -12.168], [-1.606, 2.337, -11.956], [-2.672, 12.16, -11.901], [0.122, 5.974, -11.908], [-4.897, 8.002, -11.767], [1.795, 7.924, -11.093], [-2.707, 4.703, -10.837], [-3.575, 14.734, -10.872], [-0.806, 8.669, -10.834], [-3.274, 9.845, -10.732], [-5.802, 10.703, -10.397], [-5.1, 5.7, -10.486], [-0.157, 3.854, -10.344], [2.042, 5.55, -9.709], [1.262, 10.371, -9.652], [-1.075, 11.202, -9.515], [-5.918, 8.351, -9.396], [-3.175, 7.346, -9.5], [-0.374, 1.204, -9.555], [-0.383, 6.636, -9.516], [-3.592, 12.552, -9.478], [-2.092, 5.09, -8.488], [-1.603, 8.975, -8.498], [-6.268, 11.663, -8.216], [2.22, 7.597, -8.298], [-0.234, 12.064, -7.322], [-4.29, 7.892, -7.274], [-7.542, 8.08, -7.222], [-0.306, 3.981, -6.994], [-4.105, 11.993, -7.015], [0.182, 8.134, -6.928], [-0.03, 1.945, -5.655], [-0.016, 6.036, -5.657], [0.054, 10.172, -5.641], [-4.085, 5.982, -5.718], [-3.99, 9.91, -5.746], [-3.957, 14.076, -5.729], [-6.015, 6.015, -4.253], [-6.015, 10.024, -4.253], [2.005, 6.015, -4.253], [-2.005, 2.005, -4.253], [-2.005, 6.015, -4.253], [-2.005, 10.024, -4.253], [-6.015, 8.019, -2.835], [2.005, 4.01, -2.835], [2.005, 8.019, -2.835], [-2.005, 4.01, -2.835], [-2.005, 8.019, -2.835], [-2.005, 12.029, -2.835], [-4.01, 4.01, -1.418], [-4.01, 8.019, -1.418], [-4.01, 12.029, -1.418], [0.0, 0.0, -1.418], [0.0, 4.01, -1.418], [0.0, 8.019, -1.418], [-4.01, 6.015, 0.0], [-4.01, 10.024, 0.0], [-4.01, 14.034, 0.0], [0.0, 2.005, 0.0], [0.0, 6.015, 0.0], [0.0, 10.024, 0.0], [-2.005, 2.005, 1.418], [-2.005, 6.015, 1.418], [-2.005, 10.024, 1.418], [-6.015, 6.015, 1.418], [-6.015, 10.024, 1.418], [2.005, 6.015, 1.418], [-2.005, 4.01, 2.835], [-2.005, 8.019, 2.835], [-2.005, 12.029, 2.835], [-6.015, 8.019, 2.835], [2.005, 4.01, 2.835], [2.005, 8.019, 2.835], [0.0, 0.0, 4.253], [0.0, 4.01, 4.253], [0.0, 8.019, 4.253], [-4.01, 4.01, 4.253], [-4.01, 8.019, 4.253], [-4.01, 12.029, 4.253], [0.005, 1.992, 5.692], [0.008, 6.029, 5.696], [0.003, 10.003, 5.668], [-3.986, 6.02, 5.711], [-4.041, 10.026, 5.667], [-4.009, 14.046, 5.656], [-2.026, 10.041, 7.024], [2.034, 6.053, 7.088], [2.0, 9.978, 7.089], [-2.027, 14.062, 7.074], [-6.015, 10.05, 7.131], [-1.971, 6.014, 7.152], [-1.938, 3.925, 8.5], [-2.052, 12.019, 8.433], [-6.101, 8.028, 8.533], [1.935, 4.1, 8.565], [-1.964, 8.111, 8.536], [2.022, 7.988, 8.692], [-0.004, 11.952, 9.731], [-4.02, 8.062, 9.816], [-4.033, 11.927, 9.898], [-0.039, 3.629, 10.088], [0.041, 0.628, 10.122], [-0.083, 8.269, 10.146], [-0.655, 5.958, 11.078], [1.983, 6.394, 11.219], [-3.926, 5.882, 11.174], [-4.469, 10.001, 11.521], [-3.28, 13.551, 11.674], [-0.457, 10.429, 11.572], [1.01, 2.151, 11.81], [-5.589, 7.623, 12.271], [1.134, 8.804, 12.358], [3.743, 7.796, 12.502], [-5.247, 12.207, 12.781], [-2.286, 5.937, 12.89], [0.102, 4.452, 13.14], [-2.526, 11.095, 13.217], [-0.914, 1.854, 13.562], [-5.128, 5.287, 13.426], [-3.563, 8.689, 13.732], [1.624, 6.603, 13.855], [-0.817, 7.933, 13.981], [-3.107, 3.59, 13.939], [-5.953, 9.964, 14.275], [-3.842, 13.894, 14.372], [-5.755, 7.434, 15.116], [1.225, 9.204, 15.181], [-0.854, 5.432, 15.304], [-3.852, 11.388, 15.417], [-1.225, 10.33, 15.357], [1.657, 4.334, 15.426], [-0.177, 0.407, 15.55], [-3.322, 6.37, 15.315], [-3.403, 8.865, 16.408], [-1.338, 12.888, 16.282], [1.697, 6.88, 16.483], [-0.427, 2.945, 16.381], [-0.781, 7.852, 16.749], [-2.943, 3.652, 16.606], [-3.623, 13.96, 16.973], [-5.905, 9.708, 16.876], [-0.683, 10.181, 18.046], [-2.506, 6.048, 17.79], [-7.702, 8.286, 18.261], [-5.448, 12.159, 17.907], [-3.056, 11.186, 18.086], [-5.066, 7.141, 17.944], [1.806, 9.154, 17.934], [0.047, 5.163, 17.97], [-2.443, 8.419, 19.08], [-4.304, 4.576, 19.064], [2.616, 6.501, 19.155], [0.747, 2.682, 19.166], [0.146, 7.422, 19.468], [-1.798, 3.364, 19.454], [-2.737, 13.482, 19.578], [-4.829, 9.384, 19.518], [0.131, 9.96, 20.494], [-1.85, 5.85, 20.461], [-6.891, 7.916, 20.824], [-4.801, 11.942, 20.474], [-2.41, 10.858, 20.895], [-4.388, 6.893, 20.788], [2.622, 8.983, 20.758], [0.766, 4.965, 20.684]]}, "structure_relaxed_in_r2scan": {"lattice_angstrom": [[4.01, 8.019, 0.0], [-8.019, 8.019, 0.0], [-2.06, -2.552, 34.043]], "species": ["Hf", "Hf", "Hf", "Hf", "Rh", "Rh", "Rh", "Rh", "Hf", "Rh", "Rh", "Rh", "Hf", "Rh", "Hf", "Hf", "Rh", "Ga", "Rh", "Ga", "Rh", "Rh", "Ga", "As", "As", "As", "As", "As", "Ga", "Ga", "Ga", "Ga", "Ga", "Ga", "As", "As", "As", "As", "As", "As", "Ga", "Ga", "Ga", "Ga", "Ga", "Ga", "As", "As", "As", "As", "As", "As", "Ga", "Ga", "Ga", "Ga", "Ga", "Ga", "As", "As", "As", "As", "As", "As", "Ga", "Ga", "Ga", "Ga", "Ga", "Ga", "As", "As", "As", "As", "As", "As", "Ga", "Ga", "Ga", "Ga", "Ga", "Ga", "As", "As", "As", "As", "As", "As", "Ga", "Ga", "Ga", "Ga", "Ga", "Ga", "As", "As", "As", "As", "As", "As", "Ga", "Ga", "Ga", "Ga", "Ga", "Ga", "As", "Hf", "As", "As", "As", "As", "Rh", "Hf", "Rh", "Rh", "Rh", "Rh", "Hf", "Hf", "As", "Rh", "Rh", "Rh", "Hf", "Hf", "Hf", "Hf", "Rh", "Rh", "Rh", "Rh", "Rh", "Rh", "Rh", "Rh", "Hf", "Hf", "Hf", "Hf", "Rh", "Rh", "Rh", "Rh", "Hf", "Hf", "Hf", "Hf", "Rh", "Rh", "Rh", "Rh", "Rh", "Rh", "Rh", "Rh", "Hf", "Hf", "Hf", "Hf", "Rh", "Rh", "Rh", "Rh", "Rh", "Rh", "Rh", "Rh"], "cartesian_positions_angstrom": [[-0.263, 10.892, -12.25], [-2.362, 6.931, -12.284], [-5.332, 12.941, -12.225], [-7.257, 9.071, -12.194], [-1.617, 2.278, -11.952], [-2.725, 12.105, -11.885], [0.115, 5.941, -11.946], [-4.895, 7.987, -11.79], [1.798, 7.893, -11.066], [-2.714, 4.682, -10.807], [-3.568, 14.711, -10.882], [-0.8, 8.636, -10.85], [-3.285, 9.791, -10.71], [-5.782, 10.716, -10.462], [-5.126, 5.672, -10.504], [-0.181, 3.812, -10.306], [2.024, 5.501, -9.69], [1.269, 10.332, -9.642], [-1.054, 11.181, -9.5], [-5.886, 8.305, -9.394], [-3.212, 7.294, -9.49], [-0.318, 1.194, -9.551], [-0.398, 6.594, -9.533], [-3.576, 12.518, -9.464], [-2.103, 5.083, -8.448], [-1.601, 8.948, -8.508], [-6.286, 11.552, -8.229], [2.217, 7.594, -8.27], [-0.242, 12.059, -7.306], [-4.322, 7.92, -7.274], [-7.557, 8.122, -7.23], [-0.302, 4.001, -7.008], [-4.131, 12.011, -7.026], [0.176, 8.142, -6.936], [-0.034, 1.972, -5.644], [-0.013, 6.046, -5.658], [0.05, 10.168, -5.625], [-4.076, 5.997, -5.721], [-3.986, 9.925, -5.738], [-3.964, 14.097, -5.728], [-6.015, 6.015, -4.253], [-6.015, 10.024, -4.253], [2.005, 6.015, -4.253], [-2.005, 2.005, -4.253], [-2.005, 6.015, -4.253], [-2.005, 10.024, -4.253], [-6.015, 8.019, -2.835], [2.005, 4.01, -2.835], [2.005, 8.019, -2.835], [-2.005, 4.01, -2.835], [-2.005, 8.019, -2.835], [-2.005, 12.029, -2.835], [-4.01, 4.01, -1.418], [-4.01, 8.019, -1.418], [-4.01, 12.029, -1.418], [0.0, 0.0, -1.418], [0.0, 4.01, -1.418], [0.0, 8.019, -1.418], [-4.01, 6.015, 0.0], [-4.01, 10.024, 0.0], [-4.01, 14.034, 0.0], [0.0, 2.005, 0.0], [0.0, 6.015, 0.0], [0.0, 10.024, 0.0], [-2.005, 2.005, 1.418], [-2.005, 6.015, 1.418], [-2.005, 10.024, 1.418], [-6.015, 6.015, 1.418], [-6.015, 10.024, 1.418], [2.005, 6.015, 1.418], [-2.005, 4.01, 2.835], [-2.005, 8.019, 2.835], [-2.005, 12.029, 2.835], [-6.015, 8.019, 2.835], [2.005, 4.01, 2.835], [2.005, 8.019, 2.835], [0.0, 0.0, 4.253], [0.0, 4.01, 4.253], [0.0, 8.019, 4.253], [-4.01, 4.01, 4.253], [-4.01, 8.019, 4.253], [-4.01, 12.029, 4.253], [0.015, 1.995, 5.681], [0.027, 6.031, 5.696], [0.012, 10.005, 5.641], [-3.964, 6.026, 5.7], [-4.028, 10.026, 5.658], [-4.003, 14.046, 5.646], [-2.002, 10.029, 7.006], [2.055, 6.066, 7.102], [1.998, 9.979, 7.065], [-2.01, 14.091, 7.041], [-6.0, 10.062, 7.119], [-1.95, 6.015, 7.159], [-1.88, 3.916, 8.468], [-1.971, 12.033, 8.37], [-6.117, 8.039, 8.508], [2.006, 4.102, 8.561], [-1.944, 8.127, 8.545], [2.019, 8.005, 8.662], [0.061, 11.967, 9.704], [-4.031, 8.095, 9.785], [-3.916, 11.901, 9.841], [0.038, 3.539, 10.059], [0.025, 0.625, 10.109], [-0.074, 8.251, 10.188], [-0.715, 5.858, 11.001], [1.931, 6.378, 11.244], [-3.888, 5.94, 11.099], [-4.487, 10.035, 11.501], [-3.321, 13.538, 11.671], [-0.401, 10.56, 11.628], [1.043, 2.101, 11.832], [-5.571, 7.624, 12.27], [1.085, 8.796, 12.362], [3.74, 7.784, 12.498], [-5.274, 12.228, 12.833], [-2.31, 5.932, 12.875], [0.086, 4.428, 13.096], [-2.499, 11.13, 13.234], [-0.918, 1.814, 13.585], [-5.08, 5.327, 13.433], [-3.548, 8.716, 13.742], [1.634, 6.596, 13.889], [-0.821, 7.906, 13.956], [-3.042, 3.607, 13.985], [-5.924, 9.956, 14.273], [-3.81, 13.897, 14.403], [-5.715, 7.436, 15.128], [1.206, 9.163, 15.173], [-0.839, 5.407, 15.279], [-3.844, 11.394, 15.467], [-1.215, 10.337, 15.37], [1.649, 4.312, 15.426], [-0.205, 0.32, 15.536], [-3.288, 6.393, 15.336], [-3.424, 8.894, 16.442], [-1.348, 12.879, 16.289], [1.642, 6.847, 16.51], [-0.419, 2.894, 16.349], [-0.833, 7.836, 16.738], [-2.892, 3.69, 16.662], [-3.644, 13.942, 17.004], [-5.971, 9.617, 16.886], [-0.682, 10.172, 18.031], [-2.564, 6.085, 17.841], [-7.822, 8.293, 18.328], [-5.446, 12.087, 17.862], [-3.03, 11.192, 18.118], [-5.118, 7.131, 17.962], [1.731, 9.118, 17.925], [-0.026, 5.123, 17.967], [-2.469, 8.458, 19.123], [-4.375, 4.561, 19.086], [2.512, 6.439, 19.152], [0.712, 2.673, 19.184], [0.098, 7.407, 19.486], [-1.855, 3.338, 19.436], [-2.794, 13.494, 19.59], [-4.877, 9.367, 19.532], [0.033, 9.96, 20.502], [-1.914, 5.853, 20.472], [-6.922, 7.942, 20.829], [-4.877, 11.931, 20.458], [-2.49, 10.856, 20.929], [-4.453, 6.892, 20.82], [2.55, 8.976, 20.727], [0.68, 4.954, 20.708]]}}], "notes_on_the_results": {"notes": ["in cells 1 and 2 the two interfaces together are rich in the semiconductor's anions, as the search could choose among a face's endings and add atoms; a real contact with fewer to draw on could have another barrier", "in 2 of its 3 cells the two crystals have mixed, so the interface isn't abrupt: the barrier there is that of the mixed layer found, and not of the contact's own crystal and face, and the interface energy includes the heat of that reaction, as far as this thin cell and short search let it go", "the search could add or remove atoms at the chemical potentials given, as if from a reservoir, and the interface energy includes what that gained; had the two crystals been their only source, with pure elements left over, the same cells would give 1.17 J/m², or less if those elements reacted in turn", "the calculated gap is 0.2 to 0.4 eV narrower than the measured one"]}, "run_times": ["structure search with the learned potential PET-MAD, 3 runs (168 to 197 atoms): 625 to 1,241 s each on 16 vCPUs (AMD EPYC, Intel Xeon).", "r²SCAN relaxation in our DFT code, 2 runs (195 to 197 atoms): 285 to 510 s each on 60 vCPUs (AMD EPYC, Intel Xeon).", "r²SCAN single point in our DFT code (197 atoms): 2,151 s on 60 vCPUs (Intel Xeon).", "r²SCAN single point in our DFT code, 2 runs (168 to 195 atoms): 256 to 471 s each on 60 vCPUs (AMD EPYC, Intel Xeon).", "r²SCAN relaxation in our DFT code (168 atoms): 806 s on 16 vCPUs (Intel Xeon)."]}